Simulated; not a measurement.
{"formula": "SrCaCuGe3", "space_group": "Fmmm", "property": "plasma frequency and Fermi velocity", "method": {"name": "r²SCAN", "program": "The DFT code and BoltzTraP2 26.3.1", "known_error": "In our tests on 28 metals, its plasma frequencies missed the measured ones by 13% in the median and were mostly too high, most of all in the magnets Fe and FeSn, at 1.7 and 2.6 times the measured."}, "notes": ["BoltzTraP2 interpolated the bands from 152 irreducible k-points. The sums over the Fermi surface are at 300 K, without spin–orbit coupling. The plasma frequency is Drude's, unscreened. All electrons are taken to have one mean free path λ, which isn't calculated. Correlations that make electrons heavier are left out."], "structure": {"cell": {"a": 8.367, "b": 9.033, "c": 14.417}, "sites": [["Sr", "8h", 0, 0.245, 0], ["Ca", "8f", 0.25, 0.25, 0.25], ["Cu", "8i", 0, 0, 0.3334], ["Ge", "8i", 0, 0, 0.1726], ["Ge", "16n", 0.2441, 0, 0.4135]], "relaxed_in": "r²SCAN", "starting_structure": "a calculated one from the Open Quantum Materials Database"}, "values": {"plasma_frequency_eV": 1.94, "rms_fermi_velocity_1e5_m_per_s": 4.85, "resistivity_times_mean_free_path_1e-16_ohm_m2": 65.1, "lowest_plasma_frequency_eV": 1.45, "highest_plasma_frequency_eV": 2.29, "resistivity_times_mean_free_path_along_best_axis_1e-16_ohm_m2": 45.9, "resistivity_times_mean_free_path_along_worst_axis_1e-16_ohm_m2": 118}, "ground_state": {"method": "r²SCAN", "program": "dft", "energy_above_hull_meV_per_atom": 1, "magnetic_order": "none"}, "notes_on_the_results": {"notes": ["The plasma frequency is 2.29 eV along c, 1.99 along a and 1.45 along b, with a root mean square of 1.94. On their own k-mesh, these sums have 0.14 states per eV and atom at the Fermi level.", "The resistivity times λ is 45.9 × 10⁻¹⁶ Ω m² along c, 63.3 along a and 118 along b, with a harmonic mean of 65.1."]}, "run_times": {"this_property": ["r²SCAN single point with band energies, 3 runs (12 atoms, 189 k-points): from 11 s (bands at 62 k-points) to 37 s (bands at 320 k-points) on 16 vCPUs (AMD EPYC), summing to 66 s.", "BoltzTraP2, band interpolation and Boltzmann transport, 2 runs (12 atoms, 6 bands): 3 s (62 irreducible k-points) and 3 s (152 irreducible k-points) on 4 vCPUs (AMD EPYC).", "Together these used 18 vCPU-minutes."]}}